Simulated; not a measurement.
{"formula": "SrZnGa", "space_group": "Imm2", "property": "plasma frequency and Fermi velocity", "method": {"name": "r²SCAN", "program": "The DFT code and BoltzTraP2 26.3.1", "known_error": "In our tests on 28 metals, its plasma frequencies missed the measured ones by 13% in the median and were mostly too high, most of all in the magnets Fe and FeSn, at 1.7 and 2.6 times the measured."}, "notes": ["BoltzTraP2 interpolated the bands from 231 irreducible k-points. The sums over the Fermi surface are at 300 K, without spin–orbit coupling. The plasma frequency is Drude's, unscreened. All electrons are taken to have one mean free path λ, which isn't calculated. Correlations that make electrons heavier are left out."], "structure": {"cell": {"a": 4.628, "b": 7.661, "c": 7.956}, "sites": [["Sr", "2a", 0, 0, 0], ["Sr", "2b", 0, 0.5, 0.0758], ["Zn", "4d", 0, 0.2067, 0.373], ["Ga", "4d", 0, 0.3101, 0.7068]], "relaxed_in": "r²SCAN", "starting_structure": "a calculated one from the Open Quantum Materials Database"}, "values": {"plasma_frequency_eV": 3.35, "rms_fermi_velocity_1e5_m_per_s": 5.01, "resistivity_times_mean_free_path_1e-16_ohm_m2": 24.1, "lowest_plasma_frequency_eV": 3.01, "highest_plasma_frequency_eV": 3.71, "resistivity_times_mean_free_path_along_best_axis_1e-16_ohm_m2": 21.1, "resistivity_times_mean_free_path_along_worst_axis_1e-16_ohm_m2": 27.0}, "ground_state": {"method": "r²SCAN", "program": "dft", "energy_above_hull_meV_per_atom": 0, "magnetic_order": "none"}, "notes_on_the_results": {"notes": ["The plasma frequency is 3.71 eV along a, 3.30 along c and 3.01 along b, with a root mean square of 3.35. On their own k-mesh, these sums have 0.40 states per eV and atom at the Fermi level.", "The resistivity times λ is 21.1 × 10⁻¹⁶ Ω m² along a, 24.8 along b and 27.0 along c, with a harmonic mean of 24.1."]}, "run_times": {"this_property": ["r²SCAN single point with band energies (6 atoms, 320 k-points, bands at 98 k-points): 27 s on 4 vCPUs (AMD EPYC).", "r²SCAN single point with band energies, 2 runs (6 atoms, 320 k-points): 13 s (bands at 231 k-points) and 15 s (bands at 320 k-points) on 16 vCPUs (AMD EPYC).", "BoltzTraP2, band interpolation and Boltzmann transport, 2 runs (6 atoms, 3 bands): 5 s (231 irreducible k-points) and 6 s (98 irreducible k-points) on 4 vCPUs (Intel Xeon).", "Together these used 10 vCPU-minutes."]}}